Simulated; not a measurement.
{"formula": "HoPO4", "space_group": "I4_1/amd", "property": "the electronic and static permittivities, Born charges and optical vibrations at Γ", "method": {"name": "the dielectric response, starting from the crystal as relaxed in RPBE", "program": "our DFT code", "run_in": "RPBE", "as_run": ["Our DFT code calculated the response to a field and the vibrations at Γ by perturbation theory in RPBE, for the relaxed crystal."], "by_quantity": ["birefringence: RPBE, of the electrons alone, at long wavelengths; in size", "refractive index: RPBE, of the electrons alone, at long wavelengths"], "in_general": "Perturbation theory gives the electronic permittivity and, except in most magnets, the Born charges. Where it can't take the ground state's functional, another stands in. Harmonic vibrations give the ions' part. Against measurements, r²SCAN's electronic permittivity was typically 5% off (HSE06's 2%), at worst 31% high or 66% low, and the top frequency 3%. Across 120 crystals, r²SCAN's static permittivity was typically 4% off below 20, and 21% above. Our DFT code gives the electrons' response and force constants. A repeat uses VASP. Our own scripts take slopes where runs give only forces or Berry phases, impose symmetry and sum rules, find the modes, and apply Gonze and Lee's formulas.", "caveats": ["Our PAW files hold the 4f electrons of Ho in the core, as those of a trivalent ion, so its 4f moments and levels are left out unless a method treats that shell by name."]}, "notes": ["Our DFT code calculated the response to a field and the vibrations at Γ by perturbation theory in RPBE, for the relaxed crystal."], "values": {"electronic_permittivity": 3.23, "static_permittivity": 10.0, "refractive_index": 1.799, "birefringence": 0.122, "lowest_optical_vibration_at_Γ_in_cm⁻¹": 123, "highest_vibration_at_Γ_without_the_longitudinal_shift_in_cm⁻¹": 994, "highest_vibration_at_Γ_with_the_longitudinal_shift_in_cm⁻¹": 1119}, "structure": {"origin_choice": 2, "cell": {"a": 7.036, "c": 6.066}, "sites": [["Ho", "4a", 0, 0.75, 0.125], ["P", "4b", 0, 0.25, 0.375], ["O", "16h", 0, 0.0767, 0.2135]], "relaxed_in": "RPBE", "starting_structure": "a measured one from the Crystallography Open Database"}, "notes_on_the_results": {"notes": ["Electronic permittivity ε∞, with the ions held: 3.09 in the plane of a and b and 3.53 along c, with a mean of 3.23. Well below the gap and above the vibrations, the mean gives a refractive index of 1.799, and the birefringence is 0.122, with the higher index for a field along c.", "Born charges in e, as means over directions: Ho +3.97, P +3.65 (principal values +3.27, +3.27 and +4.41), O −1.90 (principal values −2.92, −1.80 and −1.00).", "Static permittivity, with the ions free and the cell held: 9.70 in the plane of a and b and 10.7 along c, with a mean of 10.0. Of the 6.80 that the ions add to the mean, 3.64 comes from the vibration at 169 cm⁻¹ (kinetic energy 46% O, 36% Ho and 18% P), 1.98 from that at 243 cm⁻¹ (55% O and 35% Ho) and 0.55 from that at 925 cm⁻¹ (57% O and 43% P). The polar vibrations' mean frequency, weighted by what each adds and taken over inverse squares, is 203 cm⁻¹.", "Optical vibrations at Γ, without the longitudinal shift, run from 123 to 994 cm⁻¹, and number 33. The lowest one's kinetic energy is 88% Ho, and the highest one's 59% O and 41% P. With the field that a long polar wave brings, the highest frequency in any direction is 1119 cm⁻¹, and that vibration's kinetic energy is 52% O and 48% P."]}, "run_times": {"this_calculation": ["Our DFT code, RPBE DFPT Γ-point phonons, permittivity and Born charges with their ground state (12 atoms, 4×4×4 k-mesh): 3.0 min on 4 vCPUs (Intel Xeon)."]}}